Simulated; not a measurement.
{"defect": "a vacancy of O", "place": "3.7 Å from the electrode's outer plane at interface 2, in the amorphous HfO₂", "stack": "amorphous HfO₂ between TaN(001) electrodes", "series": ["A vacancy of O, in a stack of amorphous HfO₂ between TaN(001) electrodes, by its depth"], "model": "The clean cell has 301 atoms and an area of 126 Å², with sides of 11.2 and 11.2 Å. It repeats the electrode and the oxide with no vacuum, so it's a shorted capacitor with two interfaces, whose outer planes of metal are 18.6 Å apart. The electrode is 5 atomic planes of stoichiometric rock-salt TaN(001). It has r²SCAN's lattice. The oxide has its exact formula, with no further oxygen for the electrode. So thin a glass lies partly in layers along the electrodes. The learned potential PET-MAD melted the oxide and cooled it over 19 ps to its bulk's density, with springs that kept the electrode whole and the layers from mixing. r²SCAN took the lowest of 3 such stacks, moved oxygen between its faces and its middle to let out a frozen charge, tried 28 local disturbances on it (none of the last round lowered it by over 0.06 eV), and relaxed its atoms and period. It is one model, and a real interface has many structures. A barrier comes from a straight line through the oxide's inner potentials, extended towards the metal, though in a glass they can bend. ", "method": "Plane-wave PAW DFT, with waves that fade out about a cutoff of 510 eV and end at 561, a shifted 2×2×1 k-mesh and 0.2 eV of Gaussian smearing, extrapolated to none. The meta-GGA r²SCAN and the screened hybrid HSE06 each relaxed all the atoms, and the meta-GGA LAK is a single point on r²SCAN's structures. Each functional's last run had a search for lower electronic states, and a free spin unless a note says otherwise. A hybrid gives the oxide the widest gap of these, and is the least suited to the metal. The learned potential PET-MAD relaxed 8 starts at this site. r²SCAN relaxed 2 of the resulting forms and the unrelaxed site, and then the lowest with its ions moved as for a higher and a lower charge. HSE06 began from r²SCAN's lowest, from any near rival of another charge, from the unrelaxed site, and with those moves if a level lay near the Fermi level. Before r²SCAN's lowest form was chosen, another learned potential relaxed 64 distortions of the best so far, which gave no new form to try. The lattice is the clean stack's. Every formation energy includes r²SCAN's step to a 4×4×1 mesh, which is +0.00 eV. The oxide's band edges are its bulk's in the same functional, lined up by the potential at its inner atoms. A glass's lie in the tails of its bands. The cell is neutral, so any charge on the defect comes from the electrodes, whose Fermi level sets it. Every value is for this cell's 8.0 × 10¹³ defects per cm², with no correction to a lone defect. Inside the oxide that density favours smaller charges, lowers a positive defect's levels and raises a negative one's. No value has vibrations or temperature.", "known_errors": "Against 10 measured barriers for electrons, in stacks with stoichiometric interfaces, HSE06 was 1.34 eV off on average (42% of their size), mostly too low. That failed our check, as it did no better between like cases than predicting no change. Against 8 measured barriers for electrons, in stacks with oxidised interfaces, HSE06 was 0.80 eV off on average (25% of their size), mostly too low. That failed our check, as it did no better between like cases than predicting no change. A defect's shift of the barrier had the measured sign in 9 of 9 cases in HSE06, as a median over sites, though 7 of those medians were under 0.1 eV. No formation energy or size of a shift was checked. Where this model's barriers differ from a real gate's, a defect inside the oxide can take another charge there, and its energy differs by about its charge times that. In r²SCAN, doubling the cell's area (at one k-point) lowered the formation energies of charged defects inside the oxide by 0.07 to 0.21 eV in HfO₂ (four cases, averaging 3.5% of their mean size) and by 0.4 to 0.5 eV in SiO₂ (three, 23%). It moved two in amorphous Al₂O₃ by −0.1 and +0.7 eV, the second of which had rebuilt the small cell's glass, and two at an interface by up to 0.06 eV. A harder search, from other random starts, agreed within 0.02 eV in 22 of 23 sampled cases, and lowered one O vacancy in a glass by 1.4 eV (23%). Both used only PET-MAD. Further starts from another learned potential lowered 5 of 50 cases by over 0.1 eV, by a median of 0.4 eV (19%) and up to 4.8, and the method says whether this case had those. No search annealed, so a lower form can still be missed, above all in a glass.", "conventions": "A formation energy exchanges atoms with O₂ molecules. Edges and peaks count from the Fermi level, and the near atoms' places from the defect, with z rising through the oxide from interface 1 to 2. The barrier runs from the Fermi level to the oxide's conduction edge, and HSE06's is for its own relaxed stack. The bands' shift fades towards a far electrode because the two are shorted. The barrier's shift follows that of the bands back to the nearer interface, and a positive one raises the electrode's effective work function. A peak is one in the density of Kohn–Sham states on the oxide's atoms near the defect, between −5 and +2.8 eV, and isn't a charge transition level. An orbital of both spins that lay wholly on those atoms would count as two states. The energy of moving this site's O atom elsewhere is the vacancy's formation energy plus that of the O in its new place, in a separate cell with r²SCAN's structure, so the two don't interact. A negative scavenging energy means that the electrode's interior would take it. An O that is added at the interface often takes another's site and pushes that one along it or into the oxide, so its energy depends on this model's structure.", "the_site_in_the_clean_stack_in_r²SCAN": [{"atom": "O175", "bonds_angstrom": ["Hf 2.07", "Hf 2.09", "Hf 2.13"], "bader_charge": -1.35}], "formation_energy_eV": {"HSE06": 6.02, "LAK": 6.22, "r²SCAN": 6.29}, "scavenging_energies_eV": {"between the electrode's inner atoms": {"HSE06": 5.49, "LAK": 5.11, "r²SCAN": 5.26}, "in a vacancy of N that the electrode already has": {"HSE06": 4.48, "LAK": 4.83, "r²SCAN": 4.37}}, "moving_its_O_to_the_nearer_interface_eV": {"HSE06": 1.88, "LAK": 2.51, "r²SCAN": 2.08}, "electron_barrier_of_the_clean_interface_eV": {"HSE06": 1.12, "LAK": 0.76, "r²SCAN": 0.78}, "shift_of_that_barrier_eV": {"HSE06": -0.01, "LAK": -0.02, "r²SCAN": -0.02}, "agreement_of_the_functionals": {"formation_energy": "the same sign in all, with a spread of 0.27 eV, or 4% of its mean size", "shift_of_the_barrier": "within 0.02 eV of zero in all, with a spread of 0.01 eV"}, "relaxed_structure": {"HSE06": {"bonds_angstrom": {"Hf145": {"O234": 1.99, "O255": 2.03, "O195": 2.06, "O290": 2.08, "O158": 2.18}, "Hf157": {"O275": 2.05, "N1": 2.09, "O273": 2.09, "O200": 2.14, "O290": 2.22}, "Hf248": {"O174": 2.06, "O234": 2.11, "O241": 2.19, "O150": 2.19, "N11": 2.39, "O153": 2.46}}, "distances_across_the_vacancy_angstrom": {"Hf145–Hf248": {"now": 3.17, "clean": 3.25}, "Hf145–Hf157": {"now": 3.28, "clean": 3.32}, "Hf157–Hf248": {"now": 3.48, "clean": 3.66}}, "largest_move_of_a_host_atom_angstrom": {"within 5 Å": 0.15, "beyond": 0.06}, "near_atoms_angstrom": {"Hf248": [1.36, -0.94, 1.13], "Hf157": [-1.63, 0.83, 0.97], "Hf145": [-0.8, -1.57, -1.1], "O174": [1.55, 1.05, 1.64], "O273": [-1.29, 2.11, -0.65], "O234": [0.75, -2.44, -0.22], "O290": [-2.48, -0.41, -0.67], "O241": [2.54, -0.19, -0.56], "O150": [-0.49, -1.9, 1.81], "O195": [-0.97, -0.35, -2.75], "Hf287": [2.32, 1.85, -0.07], "N1": [-0.85, 0.47, 2.87], "O243": [1.7, 2.11, -2.11], "Hf237": [-2.33, 1.29, -2.19], "Hf178": [0.79, 0.75, -3.34], "O200": [-1.33, 2.8, 1.75], "O159": [1.67, -1.23, -3.02], "O275": [-3.36, 0.08, 1.77], "O255": [-2.07, -3.11, -0.73], "N11": [1.59, -1.35, 3.47], "O158": [-0.6, -2.88, -2.84], "O153": [3.74, -1.0, 1.75]}}, "r²SCAN": {"bonds_angstrom": {"Hf145": {"O234": 1.99, "O255": 2.04, "O195": 2.05, "O290": 2.09, "O158": 2.19}, "Hf157": {"O275": 2.05, "N1": 2.09, "O273": 2.1, "O200": 2.14, "O290": 2.21}, "Hf248": {"O174": 2.07, "O234": 2.11, "O241": 2.19, "O150": 2.22, "N11": 2.37, "O153": 2.42}}, "distances_across_the_vacancy_angstrom": {"Hf145–Hf248": {"now": 3.17, "clean": 3.24}, "Hf145–Hf157": {"now": 3.28, "clean": 3.31}, "Hf157–Hf248": {"now": 3.52, "clean": 3.67}}, "largest_move_of_a_host_atom_angstrom": {"within 5 Å": 0.13, "beyond": 0.07}}}, "electrons": {"HSE06": {"oxide_edges_nearest_the_defect_in_the_clean_stack_eV": {"valence": -4.41, "conduction": 1.14}, "those_edges_as_the_layer_of_defects_shifts_them_eV": {"valence": -4.42, "conduction": 1.13}, "peaks_that_it_adds_in_that_gap": [{"eV": -1.16, "state": "filled", "states_on_the_near_atoms": 1.5, "mostly_on": ["Hf157", "Hf248", "Hf145"]}], "bader_electrons_gained_by_the_electrode": 0.01, "bader_charges": {"Hf145": 2.26, "Hf157": 2.3, "Hf248": 2.27}, "their_changes_from_the_clean_stack": {"Hf145": -0.43, "Hf157": -0.37, "Hf248": -0.43}, "spin_on_the_near_atoms_muB": 0.0, "shift_of_the_oxide's_bands_eV_by_distance_from_that_interface": {"5 Å": -0.01, "8 Å": 0.0, "10 Å": 0.01, "12 Å": 0.01, "15 Å": 0.01}}, "LAK": {"oxide_edges_nearest_the_defect_in_the_clean_stack_eV": {"valence": -3.8, "conduction": 0.78}, "those_edges_as_the_layer_of_defects_shifts_them_eV": {"valence": -3.82, "conduction": 0.77}, "peaks_that_it_adds_in_that_gap": [{"eV": -1.01, "state": "filled", "states_on_the_near_atoms": 1.6, "mostly_on": ["Hf157", "Hf145", "Hf248"]}], "bader_electrons_gained_by_the_electrode": 0.0, "bader_charges": {"Hf145": 2.21, "Hf157": 2.32, "Hf248": 2.29}, "their_changes_from_the_clean_stack": {"Hf145": -0.49, "Hf157": -0.35, "Hf248": -0.41}, "spin_on_the_near_atoms_muB": 0.0, "shift_of_the_oxide's_bands_eV_by_distance_from_that_interface": {"5 Å": -0.02, "8 Å": -0.01, "10 Å": -0.01, "12 Å": -0.01, "15 Å": 0.0}}, "r²SCAN": {"oxide_edges_nearest_the_defect_in_the_clean_stack_eV": {"valence": -3.65, "conduction": 0.8}, "those_edges_as_the_layer_of_defects_shifts_them_eV": {"valence": -3.67, "conduction": 0.78}, "peaks_that_it_adds_in_that_gap": [{"eV": -0.83, "state": "filled", "states_on_the_near_atoms": 1.5, "mostly_on": ["Hf157", "Hf145", "Hf248"]}], "bader_electrons_gained_by_the_electrode": 0.0, "bader_charges": {"Hf145": 2.19, "Hf157": 2.26, "Hf248": 2.25}, "their_changes_from_the_clean_stack": {"Hf145": -0.45, "Hf157": -0.36, "Hf248": -0.4}, "spin_on_the_near_atoms_muB": 0.0, "shift_of_the_oxide's_bands_eV_by_distance_from_that_interface": {"5 Å": -0.02, "8 Å": -0.01, "10 Å": -0.01, "12 Å": -0.01, "15 Å": 0.0}}}, "run_times": ["search of the defect's forms with the learned potential PET-MAD, 5 runs (300 to 302 atoms): 211 to 529 s each on 16 vCPUs (AMD EPYC, Intel Xeon).", "relaxation with r²SCAN, 24 runs (300 to 302 atoms): 140 to 5,565 s each on 32 vCPUs (AMD EPYC, AMD EPYC 9755, Intel Xeon).", "single point with r²SCAN, 12 runs (300 to 302 atoms): 437 to 2,897 s each on 32 vCPUs (AMD EPYC, AMD EPYC 9755, Intel Xeon).", "relaxations with a learned potential, and not DFT, 5 runs (300 to 302 atoms): 11 to 18 s each on one shared H100.", "single point with HSE06, 4 runs (300 to 301 atoms): 286 to 391 s each on one H200.", "relaxation with HSE06, 4 runs (300 to 301 atoms): 71 to 261 s each on one H100.", "single point with HSE06, 3 runs (300 to 302 atoms): 318 to 387 s each on one H100.", "single point with LAK, 6 runs (300 to 302 atoms): 1,322 to 4,420 s each on 32 vCPUs (AMD EPYC, Intel Xeon).", "survey of an interstitial's places with the learned potential PET-MAD, 2 runs (302 atoms): 174 to 232 s each on 16 vCPUs (AMD EPYC).", "single point with PBEsol, 5 runs (300 to 302 atoms): 747 to 2,204 s each on 32 vCPUs (AMD EPYC)."]}